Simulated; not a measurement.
{"formula": "LaPdAl4", "space_group": "Cmcm", "property": "surface energy and work function", "of": {"face": "(0 0 1)", "terminations": ["Al, with Al at 0.37 Å and LaPdAl at 1.70 Å beneath it as cut", "Al, with LaPdAl at 1.33 Å beneath it as cut"]}, "method": {"name": "r²SCAN on a slab", "program": "dft", "known_error": "In our r²SCAN tests, work functions were 0.2 eV too low on average and up to 0.7 (37 faces of 16 crystals), and five elements' mean surface energies within 21% of measurement; compounds' are untested."}, "notes": ["The surface stress is rough: in our test on one face of a metal, it went from 0.8 to 1.9 N/m with the mesh and the thickness.", "The cut breaks 23.2 La–Al (3.20 to 3.45 Å), 14.5 Al–Al (2.98 to 3.05 Å) and 5.8 Pd–Al (2.52 Å) bonds per nm², for the two new faces together.", "The slab's two sides differ, so its energy and stress are their means, and any pair of numbers is in the order of the terminations.", "The slab is bare and stoichiometric. A learned potential (PET-OMat) chose its cut and starting positions, from which r²SCAN relaxed it, with its middle held. A reconstruction may have been missed, and no other thickness was tried."], "values": {"mean_surface_energy_J_per_m2": 1.41, "work_function_eV": [4.28, 3.65], "mean_tensile_surface_stress_averaged_over_directions_N_per_m": 0.6, "outer_atoms_move_out_from_slab_middle_A": [{"Al": -0.45}, {"Al": -0.05}]}, "structure": {"cell": {"a": 4.286, "b": 16.103, "c": 6.782}, "sites": [["La", "4c", 0, 0.386, 0.25], ["Pd", "4c", 0, 0.7241, 0.25], ["Al", "4a", 0, 0, 0], ["Al", "4c", 0, 0.5744, 0.25], ["Al", "8f", 0, 0.1865, 0.0542]], "relaxed_in": "r²SCAN", "starting_structure": "a calculated one from the Alexandria database", "slab": {"atoms": 24, "thickness_A": 13.6, "surface_cell": {"a": 4.29, "b": 8.33, "gamma": 104.9}}}, "ground_state": {"method": "r²SCAN", "program": "dft", "energy_above_hull_meV_per_atom": 39, "magnetic_order": "none"}, "notes_on_the_results": {"notes": ["Another cut of this face gives 1.38 J/m²."]}, "run_times": {"this_property": ["The learned potential PET-OMat, first guess at the structure, which DFT may not use (12 atoms): 36 s on 4 vCPUs (AMD EPYC).", "The learned potential PET-OMat, screening and relaxations of candidate slabs, 3 runs (at most 112 atoms): from 28 s (1 face) to 5.3 min (14 faces) on 16 vCPUs, summing to 6.5 min.", "r²SCAN relaxation in a fixed cell, 5 runs (cell with vacuum): from 17 s (24 atoms, 54 k-points, 4 steps) to 89 s (24 atoms, 45 k-points, 5 steps) on 16 vCPUs, summing to 5.1 min.", "r²SCAN single point, 10 runs: from 14 s (12 atoms, 910 k-points) to 2.1 min (24 atoms, 104 k-points, cell with vacuum) on 16 vCPUs, summing to 8.0 min.", "Together these used 5.3 vCPU-hours.", "These runs were for 5 cuts of its faces together."]}}